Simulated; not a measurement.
{"formula": "SrAgIn3", "space_group": "I4mm", "property": "plasma frequency and Fermi velocity", "method": {"name": "r²SCAN", "program": "The DFT code and BoltzTraP2 26.3.1", "known_error": "In our tests on 28 metals, its plasma frequencies missed the measured ones by 13% in the median and were mostly too high, most of all in the magnets Fe and FeSn, at 1.7 and 2.6 times the measured."}, "notes": ["BoltzTraP2 interpolated the bands from 338 irreducible k-points. The sums over the Fermi surface are at 300 K, without spin–orbit coupling. The plasma frequency is Drude's, unscreened. All electrons are taken to have one mean free path λ, which isn't calculated. Correlations that make electrons heavier are left out."], "structure": {"cell": {"a": 4.628, "c": 12.48}, "sites": [["Sr", "2a", 0, 0, 0], ["Ag", "2a", 0, 0, 0.3928], ["In", "2a", 0, 0, 0.6101], ["In", "4b", 0, 0.5, 0.2613]], "relaxed_in": "r²SCAN", "starting_structure": "a calculated one from the Open Quantum Materials Database"}, "values": {"plasma_frequency_eV": 5.66, "rms_fermi_velocity_1e5_m_per_s": 9.28, "resistivity_times_mean_free_path_1e-16_ohm_m2": 14.6, "lowest_plasma_frequency_eV": 5.15, "highest_plasma_frequency_eV": 5.89, "resistivity_times_mean_free_path_along_best_axis_1e-16_ohm_m2": 13.7, "resistivity_times_mean_free_path_along_worst_axis_1e-16_ohm_m2": 17.0}, "ground_state": {"method": "r²SCAN", "program": "dft", "energy_above_hull_meV_per_atom": 0, "magnetic_order": "none"}, "notes_on_the_results": {"notes": ["The plasma frequency is 5.89 eV in the ab plane and 5.15 along c, with a root mean square of 5.66. On their own k-mesh, these sums have 0.38 states per eV and atom at the Fermi level.", "The resistivity times λ is 13.7 × 10⁻¹⁶ Ω m² in the ab plane and 17.0 along c, with a harmonic mean of 14.6."]}, "run_times": {"this_property": ["r²SCAN single point with band energies, 2 runs (5 atoms, 400 k-points): 19 s (bands at 65 k-points) and 27 s (bands at 153 k-points) on 4 vCPUs (AMD EPYC).", "r²SCAN single point with band energies, 3 runs (5 atoms, 400 k-points): from 10 s (bands at 338 k-points) to 16 s (bands at 320 k-points) on 16 vCPUs (AMD EPYC), summing to 39 s.", "BoltzTraP2, band interpolation and Boltzmann transport, 3 runs (5 atoms, 3 bands): from 7 s (65 irreducible k-points) to 8 s (338 irreducible k-points) on 4 vCPUs (AMD EPYC), summing to 23 s.", "Together these used 15 vCPU-minutes."]}}